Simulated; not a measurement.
{"formula": "RbCoHfS3", "space_group": "P2_1/m", "property": "orbital make-up of the electronic states", "method": {"name": "r²SCAN, with Löwdin's projections of the states", "program": "our DFT code", "known_error": "In our tests on 61 crystals, our DFT code and VASP agreed within 0.05 eV on a centre and 1 point on a share nine times in ten, but another choice of orbitals often changes a share by 10 to 60% of itself, and typically moves a centre by 0.1 eV, or by 0.3 for an early metal's d and 0.7 for a metal's p."}, "notes": ["Our DFT code projects the states on free atoms' orbitals, made orthogonal by Löwdin's method, and our own script averages over energy, so counts and shares are approximate.", "A shell's centre is the mean energy of the middle 80% of its filled states, over all its element's atoms, and its marks are the means around their 10% and 90% points. Its count includes its share of the bonds, so a formally empty shell has one too.", "Energies are from the valence-band top, and states are counted down to −12 eV, or −17 for Rb 4p, Hf 5d and S 3p. A shell may have gaps between its marks, so its centre is a mean and needn't be a level. Weight in a distant band can pull a mark far out, and the centre too.", "The shares of the highest filled and the lowest empty state are means over any states that are degenerate with them. Those within 0.3 eV can differ, since a flatter band nearby can outweigh that state.", "The rest of the states lies in shells that aren't named, such as most elements' outer s, or in no orbital, as between the atoms. Most metals' empty p shells aren't projected on, so their neighbours' counts and shares take in part of that weight.", "These states are calculated without spin–orbit coupling, which would split Hf 5d and Rb 4p.", "The remaining notes are on the crystal's structure and ground state.", "r²SCAN's large moments can open a gap in a chalcogenide or pnictide of Fe, Co or Ni that is really a metal, as FeSe is, though a real gap may also be over twice as wide.", "r²SCAN can choose the wrong magnetic order, or give one to a crystal that really has none."], "values": {"filled_shells": {"Rb 4p": {"electrons_per_atom": 6.0, "centre_eV": -11.78, "lower_mark_eV": -12.2, "upper_mark_eV": -11.6}, "Co 3d": {"electrons_per_atom": 7.7, "centre_eV": -2.2, "lower_mark_eV": -4.6, "upper_mark_eV": -0.6}, "Hf 5d": {"electrons_per_atom": 2.7, "centre_eV": null, "lower_mark_eV": null, "upper_mark_eV": -1.2}, "S 3p": {"electrons_per_atom": 4.8, "centre_eV": -3.77, "lower_mark_eV": -5.5, "upper_mark_eV": -1.7}}, "shares_within_0.3_eV_of_the_valence_band_top_percent": {"Co 3d": 54, "S 3p": 28, "Hf 5d": 12, "the rest": 6}, "shares_within_0.3_eV_of_the_conduction_band_bottom_percent": {"Hf 5d": 39, "Co 3d": 38, "S 3p": 10, "the rest": 12}, "shares_of_the_highest_filled_state_percent": {"Co 3d": 46, "S 3p": 35, "Hf 5d": 15, "the rest": 5}, "shares_of_the_lowest_empty_state_percent": {"Hf 5d": 71, "S 3p": 9, "Co 3d": 5, "the rest": 15}}, "structure": {"cell": {"a": 8.775, "b": 3.698, "c": 9.37, "beta": 113.78}, "sites": [["Rb", "2e", 0.2277, 0.25, 0.2511], ["Co", "2e", 0.0798, 0.25, 0.6046], ["Hf", "2e", 0.687, 0.25, 0.1627], ["S", "2e", 0.1249, 0.25, 0.8623], ["S", "2e", 0.5266, 0.25, 0.8564], ["S", "2e", 0.7908, 0.25, 0.4533]], "relaxed_in": "r²SCAN", "starting_structure": "a calculated one from the Alexandria database"}, "ground_state": {"method": "r²SCAN", "program": "our DFT code", "energy_above_hull_meV_per_atom": 0, "magnetic_order": "antiferromagnetic"}, "notes_on_the_results": {"notes": ["Part of Hf 5d lies far down, among the s bands, which pull its lower mark down to −11.9 eV, and can pull its centre too, which comes out at −4.47 eV, so neither is given as a value.", "The highest energy at which Rb 4p holds most of the states is −11.53 eV, and the next band begins 5.35 eV above that.", "The remaining notes are on the crystal's structure and ground state.", "Against the structure on which the magnetic orders were first compared, the lowest one's relaxation shifts atoms by up to 0.10 Å."]}, "run_times": {"this_property": ["Our DFT code, r²SCAN single point with density of states (12 atoms, 128 k-points, 735-point k-mesh for the density of states, spin-polarised): 3.7 min on 16 vCPUs (Intel Xeon)."]}}